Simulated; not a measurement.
{"formula": "Hf4TiIn", "space_group": "C2/m", "property": "orbital make-up of the electronic states", "method": {"name": "r²SCAN, with Löwdin's projections of the states", "program": "our DFT code", "known_error": "In our tests on 61 crystals, our DFT code and VASP agreed within 0.05 eV on a centre and 1 point on a share nine times in ten, but another choice of orbitals often changes a share by 10 to 60% of itself, and typically moves a centre by 0.1 eV, or by 0.3 for an early metal's d and 0.7 for a metal's p."}, "notes": ["Our DFT code projects the states on free atoms' orbitals, made orthogonal by Löwdin's method, and our own script averages over energy, so counts and shares are approximate.", "A shell's centre is the mean energy of the middle 80% of its filled states, over all its element's atoms, and its marks are the means around their 10% and 90% points. Its count includes its share of the bonds, so a formally empty shell has one too.", "Energies are from the Fermi level, and states are counted down to −17 eV. A shell may have gaps between its marks, so its centre is a mean and needn't be a level. Weight in a distant band can pull a mark far out, and the centre too.", "Densities of states are of both spins, and are converged to about 5%, except beside narrow peaks and in dips. Those at the Fermi level are averaged over about 0.1 eV, so beside a steep edge they take in its tail.", "The rest of the states lies in shells that aren't named, such as most elements' outer s, or in no orbital, as between the atoms. Most metals' empty p shells aren't projected on, so their neighbours' counts and shares take in part of that weight.", "These states are calculated without spin–orbit coupling, which would split Hf 5d and In 5p.", "The remaining notes are on the crystal's structure and ground state.", "r²SCAN can give a metal moments that are too large, or that the real one lacks, and can choose the wrong order."], "caution": "The crystal's structure or ground state is in some doubt; see the notes after the results.", "structure": {"cell": {"a": 5.344, "b": 9.386, "c": 5.352, "beta": 108.23}, "sites": [["Hf", "4g", 0, 0.3378, 0], ["Hf", "4h", 0, 0.1654, 0.5], ["Ti", "2a", 0, 0, 0], ["In", "2d", 0, 0.5, 0.5]], "relaxed_in": "r²SCAN", "starting_structure": "a calculated one from the Alexandria database"}, "values": {"filled_shells": {"Hf 5d": {"electrons_per_atom": 3.1, "centre_eV": -1.5, "lower_mark_eV": -3.7, "upper_mark_eV": -0.3}, "Ti 3d": {"electrons_per_atom": 2.7, "centre_eV": -1.19, "lower_mark_eV": -2.9, "upper_mark_eV": -0.2}, "In 5s": {"electrons_per_atom": 1.1, "centre_eV": -6.51, "lower_mark_eV": -7.6, "upper_mark_eV": -3.9}, "In 5p": {"electrons_per_atom": 2.5, "centre_eV": -2.68, "lower_mark_eV": -4.8, "upper_mark_eV": -0.7}}, "states_at_the_fermi_level_per_eV_per_atom": 0.85, "mean_states_per_eV_per_atom_in_ranges_from_the_fermi_level": {"−1.5 to 0 eV": 1.12, "−0.3 to 0 eV": 0.91, "0 to 0.3 eV": 0.96, "0 to 1.5 eV": 0.99}, "shares_at_the_fermi_level_percent": {"Hf 5d": 64, "Ti 3d": 23, "In 5p": 4, "In 5s": 1, "the rest": 9}, "states_at_the_fermi_level_per_eV_per_atom_of_its_element": {"Hf 5d": 0.81, "Ti 3d": 1.15, "In 5s": 0.03, "In 5p": 0.22}}, "ground_state": {"method": "r²SCAN", "program": "our DFT code", "energy_above_hull_meV_per_atom": 75, "magnetic_order": "ferromagnetic", "kind_of_order_is_decided_in_this_method": false}, "notes_on_the_results": {"notes": ["Within 1.5 eV of the Fermi level the density of states, per eV and atom and averaged over about 0.1 eV, is highest (1.27) at −0.55 eV. Within 1.5 eV of the Fermi level it is lowest (0.69) at the upper end of that range.", "The remaining notes are on the crystal's structure and ground state.", "The magnetic order is undecided, since the lowest states are too close to rank with confidence."]}, "run_times": {"this_property": ["Our DFT code, r²SCAN single point with density of states (6 atoms, 448 k-points, 2,925-point k-mesh for the density of states, spin-polarised): 3.0 min on 16 vCPUs (Intel Xeon)."]}}